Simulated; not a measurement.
{"series": "A molecule breaks one of a surface atom's bonds (the etchant: HF; the surface: Ge(111), with one H on each top Ge atom; the site: 1; the bond: to *Ge (a back bond); the atom's end groups: F; the atom's bonds to the solid: 3)", "what_changes": "the proton's relay", "about": "These values are gathered from the members' own records, and the series may have further members that aren't given here. A pair of members is compared in the methods that have both. The methods disagree on it if two put it in opposite orders, each by more than any stated margin, and it's otherwise too close to tell if one is within that margin. Signs are counted likewise. A percentage is null where the mean size is within the margin. Agreement between methods doesn't show that they're right.", "quantities": [{"quantity": "the barrier from the lowest earlier minimum on the surface to the saddle, in eV", "methods_and_checks": [{"for": ["HF", "H₂O", "none"], "about": "Plane-wave PAW DFT on slabs in VASP 6.6.1, with no zero-point terms. A learned potential proposed the structures, r²SCAN+rVV10 converged them, and any other method is a single point on those. Where 17 saddles from the same search were set against experiments, mostly for small molecules on silicon and metals, r²SCAN+rVV10's energy from the gas was off by 0.38 eV on average (70% of their mean size), and too low in 16. Against seven measured activation energies of eliminations from silanes, halodisilanes and germanes in the gas, r²SCAN+rVV10 with zero-point terms was off by 0.18 eV on average (8%), and missed our mark on the changes between like reactions (0.28 eV off, or about 100% of their mean size). On those molecules ωB97M-V (7%) and CCSD(T) (5%) met our marks. The highest step of one atom's removal didn't predict the measured activation energies of eight whole etches of Si and SiO₂, and missed our mark. Three of those, all by halogens or their atoms, had a stage for which no path to a stable product was found, and the other five were off by 0.8 eV on average (about 80%). These checks, and any counts of repeated searches, are from calculations in our DFT code, another code. The quickest 26 of 28 steps that were searched afresh in both codes had the same sort of outcome, though in one a search found only a part of the path. Their r²SCAN+rVV10 barriers and other energies differed by a mean 0.018 eV (under 2%), and by at most 0.05 eV but for two reaction energies (0.13 and 0.28 eV), whose searches probably found different products. The other 2 weren't compared. RPBE has no dispersion term, so can put a state that dispersion binds, as it does a large adsorbed molecule, far too high. The methods' agreement is therefore also counted without it. A value “on a cluster” is a hybrid's on the slab, corrected to the named method on a cluster that is cut from it, and so isn't independent of that hybrid's."}, {"for": ["NH₃"], "about": "Plane-wave PAW DFT on slabs in VASP 6.6.1, with no zero-point terms. A learned potential proposed the structures, r²SCAN+rVV10 converged them, and any other method is a single point on those. Where 17 saddles from the same search were set against experiments, mostly for small molecules on silicon and metals, r²SCAN+rVV10's energy from the gas was off by 0.38 eV on average (70% of their mean size), and too low in 16. Against seven measured activation energies of eliminations from silanes, halodisilanes and germanes in the gas, r²SCAN+rVV10 with zero-point terms was off by 0.18 eV on average (8%), and missed our mark on the changes between like reactions (0.28 eV off, or about 100% of their mean size). On those molecules ωB97M-V (7%) and CCSD(T) (5%) met our marks. The highest step of one atom's removal didn't predict the measured activation energies of eight whole etches of Si and SiO₂, and missed our mark. Three of those, all by halogens or their atoms, had a stage for which no path to a stable product was found, and the other five were off by 0.8 eV on average (about 80%). These checks, and any counts of repeated searches, are from calculations in our DFT code, another code. The quickest 26 of 28 steps that were searched afresh in both codes had the same sort of outcome, though in one a search found only a part of the path. Their r²SCAN+rVV10 barriers and other energies differed by a mean 0.018 eV (under 2%), and by at most 0.05 eV but for two reaction energies (0.13 and 0.28 eV), whose searches probably found different products. The other 2 weren't compared. RPBE has no dispersion term, so can put a state that dispersion binds, as it does a large adsorbed molecule, far too high. The methods' agreement is therefore also counted without it."}], "members": [{"member": "HF", "r²SCAN+rVV10": 2.17, "HSE06-D3(BJ)": 2.48, "rev-vdW-DF2": 2.08, "RPBE": 2.42, "ωB97M-V on a cluster": 2.46}, {"member": "H₂O", "r²SCAN+rVV10": 2.19, "HSE06-D3(BJ)": 2.55, "rev-vdW-DF2": 2.16, "RPBE": 2.59, "ωB97M-V on a cluster": 2.61}, {"member": "NH₃", "note": "No path was found."}, {"member": "none", "r²SCAN+rVV10": 1.96, "HSE06-D3(BJ)": 2.17, "rev-vdW-DF2": 1.93, "RPBE": 2.12, "ωB97M-V on a cluster": 2.22}], "agreement": {"margin": 0.03, "all methods but RPBE and ωB97M-V on a cluster": {"on_each_member's_sign": {"agree": 3, "disagree": 0}, "on_each_pair's_order": {"agree": 2, "disagree": 0, "too_close_to_tell": 1}}, "all methods": {"on_each_member's_sign": {"agree": 3, "disagree": 0}, "on_each_pair's_order": {"agree": 2, "disagree": 0, "too_close_to_tell": 1}}, "HSE06-D3(BJ) against r²SCAN+rVV10": {"on_each_member's_sign": {"agree": 3, "disagree": 0}, "on_each_pair's_order": {"agree": 2, "disagree": 0, "too_close_to_tell": 1}, "mean_difference": 0.293, "mean_absolute_difference_as_percent_of_the_mean_size": 13.9, "mean_absolute_difference_in_changes_between_members_as_percent_of_their_mean_size": 65.2}, "rev-vdW-DF2 against r²SCAN+rVV10": {"on_each_member's_sign": {"agree": 3, "disagree": 0}, "on_each_pair's_order": {"agree": 2, "disagree": 0, "too_close_to_tell": 1}, "mean_difference": -0.05, "mean_absolute_difference_as_percent_of_the_mean_size": 2.4, "mean_absolute_difference_in_changes_between_members_as_percent_of_their_mean_size": 26.1}, "RPBE against r²SCAN+rVV10": {"on_each_member's_sign": {"agree": 3, "disagree": 0}, "on_each_pair's_order": {"agree": 2, "disagree": 0, "too_close_to_tell": 1}, "mean_difference": 0.27, "mean_absolute_difference_as_percent_of_the_mean_size": 12.8, "mean_absolute_difference_in_changes_between_members_as_percent_of_their_mean_size": 104.3}, "ωB97M-V on a cluster against r²SCAN+rVV10": {"on_each_member's_sign": {"agree": 3, "disagree": 0}, "on_each_pair's_order": {"agree": 2, "disagree": 0, "too_close_to_tell": 1}, "mean_difference": 0.323, "mean_absolute_difference_as_percent_of_the_mean_size": 15.3, "mean_absolute_difference_in_changes_between_members_as_percent_of_their_mean_size": 69.6}}}, {"quantity": "the largest rise on the whole way from the reactants to the products, any desorption included, in eV", "methods_and_checks": [{"for": ["HF", "H₂O", "none"], "about": "Plane-wave PAW DFT on slabs in VASP 6.6.1, with no zero-point terms. A learned potential proposed the structures, r²SCAN+rVV10 converged them, and any other method is a single point on those. Where 17 saddles from the same search were set against experiments, mostly for small molecules on silicon and metals, r²SCAN+rVV10's energy from the gas was off by 0.38 eV on average (70% of their mean size), and too low in 16. Against seven measured activation energies of eliminations from silanes, halodisilanes and germanes in the gas, r²SCAN+rVV10 with zero-point terms was off by 0.18 eV on average (8%), and missed our mark on the changes between like reactions (0.28 eV off, or about 100% of their mean size). On those molecules ωB97M-V (7%) and CCSD(T) (5%) met our marks. The highest step of one atom's removal didn't predict the measured activation energies of eight whole etches of Si and SiO₂, and missed our mark. Three of those, all by halogens or their atoms, had a stage for which no path to a stable product was found, and the other five were off by 0.8 eV on average (about 80%). These checks, and any counts of repeated searches, are from calculations in our DFT code, another code. The quickest 26 of 28 steps that were searched afresh in both codes had the same sort of outcome, though in one a search found only a part of the path. Their r²SCAN+rVV10 barriers and other energies differed by a mean 0.018 eV (under 2%), and by at most 0.05 eV but for two reaction energies (0.13 and 0.28 eV), whose searches probably found different products. The other 2 weren't compared. RPBE has no dispersion term, so can put a state that dispersion binds, as it does a large adsorbed molecule, far too high. The methods' agreement is therefore also counted without it. A value “on a cluster” is a hybrid's on the slab, corrected to the named method on a cluster that is cut from it, and so isn't independent of that hybrid's."}, {"for": ["NH₃"], "about": "Plane-wave PAW DFT on slabs in VASP 6.6.1, with no zero-point terms. A learned potential proposed the structures, r²SCAN+rVV10 converged them, and any other method is a single point on those. Where 17 saddles from the same search were set against experiments, mostly for small molecules on silicon and metals, r²SCAN+rVV10's energy from the gas was off by 0.38 eV on average (70% of their mean size), and too low in 16. Against seven measured activation energies of eliminations from silanes, halodisilanes and germanes in the gas, r²SCAN+rVV10 with zero-point terms was off by 0.18 eV on average (8%), and missed our mark on the changes between like reactions (0.28 eV off, or about 100% of their mean size). On those molecules ωB97M-V (7%) and CCSD(T) (5%) met our marks. The highest step of one atom's removal didn't predict the measured activation energies of eight whole etches of Si and SiO₂, and missed our mark. Three of those, all by halogens or their atoms, had a stage for which no path to a stable product was found, and the other five were off by 0.8 eV on average (about 80%). These checks, and any counts of repeated searches, are from calculations in our DFT code, another code. The quickest 26 of 28 steps that were searched afresh in both codes had the same sort of outcome, though in one a search found only a part of the path. Their r²SCAN+rVV10 barriers and other energies differed by a mean 0.018 eV (under 2%), and by at most 0.05 eV but for two reaction energies (0.13 and 0.28 eV), whose searches probably found different products. The other 2 weren't compared. RPBE has no dispersion term, so can put a state that dispersion binds, as it does a large adsorbed molecule, far too high. The methods' agreement is therefore also counted without it."}], "members": [{"member": "HF", "r²SCAN+rVV10": 2.17, "HSE06-D3(BJ)": 2.48, "rev-vdW-DF2": 2.08, "RPBE": 2.42, "ωB97M-V on a cluster": 2.46}, {"member": "H₂O", "r²SCAN+rVV10": 2.19, "HSE06-D3(BJ)": 2.55, "rev-vdW-DF2": 2.16, "RPBE": 2.59, "ωB97M-V on a cluster": 2.61}, {"member": "NH₃", "note": "No path was found."}, {"member": "none", "r²SCAN+rVV10": 1.96, "HSE06-D3(BJ)": 2.17, "rev-vdW-DF2": 1.93, "RPBE": 2.12, "ωB97M-V on a cluster": 2.22}], "agreement": {"margin": 0.03, "all methods but RPBE and ωB97M-V on a cluster": {"on_each_member's_sign": {"agree": 3, "disagree": 0}, "on_each_pair's_order": {"agree": 2, "disagree": 0, "too_close_to_tell": 1}}, "all methods": {"on_each_member's_sign": {"agree": 3, "disagree": 0}, "on_each_pair's_order": {"agree": 2, "disagree": 0, "too_close_to_tell": 1}}, "HSE06-D3(BJ) against r²SCAN+rVV10": {"on_each_member's_sign": {"agree": 3, "disagree": 0}, "on_each_pair's_order": {"agree": 2, "disagree": 0, "too_close_to_tell": 1}, "mean_difference": 0.293, "mean_absolute_difference_as_percent_of_the_mean_size": 13.9, "mean_absolute_difference_in_changes_between_members_as_percent_of_their_mean_size": 65.2}, "rev-vdW-DF2 against r²SCAN+rVV10": {"on_each_member's_sign": {"agree": 3, "disagree": 0}, "on_each_pair's_order": {"agree": 2, "disagree": 0, "too_close_to_tell": 1}, "mean_difference": -0.05, "mean_absolute_difference_as_percent_of_the_mean_size": 2.4, "mean_absolute_difference_in_changes_between_members_as_percent_of_their_mean_size": 26.1}, "RPBE against r²SCAN+rVV10": {"on_each_member's_sign": {"agree": 3, "disagree": 0}, "on_each_pair's_order": {"agree": 2, "disagree": 0, "too_close_to_tell": 1}, "mean_difference": 0.27, "mean_absolute_difference_as_percent_of_the_mean_size": 12.8, "mean_absolute_difference_in_changes_between_members_as_percent_of_their_mean_size": 104.3}, "ωB97M-V on a cluster against r²SCAN+rVV10": {"on_each_member's_sign": {"agree": 3, "disagree": 0}, "on_each_pair's_order": {"agree": 2, "disagree": 0, "too_close_to_tell": 1}, "mean_difference": 0.323, "mean_absolute_difference_as_percent_of_the_mean_size": 15.3, "mean_absolute_difference_in_changes_between_members_as_percent_of_their_mean_size": 69.6}}}, {"quantity": "the saddle's energy from the gas, in eV", "methods_and_checks": [{"for": ["HF", "H₂O", "none"], "about": "Plane-wave PAW DFT on slabs in VASP 6.6.1, with no zero-point terms. A learned potential proposed the structures, r²SCAN+rVV10 converged them, and any other method is a single point on those. Where 17 saddles from the same search were set against experiments, mostly for small molecules on silicon and metals, r²SCAN+rVV10's energy from the gas was off by 0.38 eV on average (70% of their mean size), and too low in 16. Against seven measured activation energies of eliminations from silanes, halodisilanes and germanes in the gas, r²SCAN+rVV10 with zero-point terms was off by 0.18 eV on average (8%), and missed our mark on the changes between like reactions (0.28 eV off, or about 100% of their mean size). On those molecules ωB97M-V (7%) and CCSD(T) (5%) met our marks. The highest step of one atom's removal didn't predict the measured activation energies of eight whole etches of Si and SiO₂, and missed our mark. Three of those, all by halogens or their atoms, had a stage for which no path to a stable product was found, and the other five were off by 0.8 eV on average (about 80%). These checks, and any counts of repeated searches, are from calculations in our DFT code, another code. The quickest 26 of 28 steps that were searched afresh in both codes had the same sort of outcome, though in one a search found only a part of the path. Their r²SCAN+rVV10 barriers and other energies differed by a mean 0.018 eV (under 2%), and by at most 0.05 eV but for two reaction energies (0.13 and 0.28 eV), whose searches probably found different products. The other 2 weren't compared. RPBE has no dispersion term, so can put a state that dispersion binds, as it does a large adsorbed molecule, far too high. The methods' agreement is therefore also counted without it. A value “on a cluster” is a hybrid's on the slab, corrected to the named method on a cluster that is cut from it, and so isn't independent of that hybrid's."}, {"for": ["NH₃"], "about": "Plane-wave PAW DFT on slabs in VASP 6.6.1, with no zero-point terms. A learned potential proposed the structures, r²SCAN+rVV10 converged them, and any other method is a single point on those. Where 17 saddles from the same search were set against experiments, mostly for small molecules on silicon and metals, r²SCAN+rVV10's energy from the gas was off by 0.38 eV on average (70% of their mean size), and too low in 16. Against seven measured activation energies of eliminations from silanes, halodisilanes and germanes in the gas, r²SCAN+rVV10 with zero-point terms was off by 0.18 eV on average (8%), and missed our mark on the changes between like reactions (0.28 eV off, or about 100% of their mean size). On those molecules ωB97M-V (7%) and CCSD(T) (5%) met our marks. The highest step of one atom's removal didn't predict the measured activation energies of eight whole etches of Si and SiO₂, and missed our mark. Three of those, all by halogens or their atoms, had a stage for which no path to a stable product was found, and the other five were off by 0.8 eV on average (about 80%). These checks, and any counts of repeated searches, are from calculations in our DFT code, another code. The quickest 26 of 28 steps that were searched afresh in both codes had the same sort of outcome, though in one a search found only a part of the path. Their r²SCAN+rVV10 barriers and other energies differed by a mean 0.018 eV (under 2%), and by at most 0.05 eV but for two reaction energies (0.13 and 0.28 eV), whose searches probably found different products. The other 2 weren't compared. RPBE has no dispersion term, so can put a state that dispersion binds, as it does a large adsorbed molecule, far too high. The methods' agreement is therefore also counted without it."}], "members": [{"member": "HF", "r²SCAN+rVV10": 1.23, "HSE06-D3(BJ)": 1.63, "rev-vdW-DF2": 1.22, "RPBE": 2.01, "ωB97M-V on a cluster": 1.62}, {"member": "H₂O", "r²SCAN+rVV10": 1.21, "HSE06-D3(BJ)": 1.65, "rev-vdW-DF2": 1.25, "RPBE": 2.15, "ωB97M-V on a cluster": 1.74}, {"member": "NH₃", "note": "No path was found."}, {"member": "none", "r²SCAN+rVV10": 1.49, "HSE06-D3(BJ)": 1.77, "rev-vdW-DF2": 1.5, "RPBE": 1.94, "ωB97M-V on a cluster": 1.81}], "agreement": {"margin": 0.03, "all methods but RPBE and ωB97M-V on a cluster": {"on_each_member's_sign": {"agree": 3, "disagree": 0}, "on_each_pair's_order": {"agree": 2, "disagree": 0, "too_close_to_tell": 1}}, "all methods": {"on_each_member's_sign": {"agree": 3, "disagree": 0}, "on_each_pair's_order": {"agree": 0, "disagree": 2, "too_close_to_tell": 1}}, "HSE06-D3(BJ) against r²SCAN+rVV10": {"on_each_member's_sign": {"agree": 3, "disagree": 0}, "on_each_pair's_order": {"agree": 2, "disagree": 0, "too_close_to_tell": 1}, "mean_difference": 0.373, "mean_absolute_difference_as_percent_of_the_mean_size": 28.5, "mean_absolute_difference_in_changes_between_members_as_percent_of_their_mean_size": 57.1}, "rev-vdW-DF2 against r²SCAN+rVV10": {"on_each_member's_sign": {"agree": 3, "disagree": 0}, "on_each_pair's_order": {"agree": 2, "disagree": 0, "too_close_to_tell": 1}, "mean_difference": 0.0133, "mean_absolute_difference_as_percent_of_the_mean_size": 1.5, "mean_absolute_difference_in_changes_between_members_as_percent_of_their_mean_size": 17.9}, "RPBE against r²SCAN+rVV10": {"on_each_member's_sign": {"agree": 3, "disagree": 0}, "on_each_pair's_order": {"agree": 0, "disagree": 2, "too_close_to_tell": 1}, "mean_difference": 0.723, "mean_absolute_difference_as_percent_of_the_mean_size": 55.2, "mean_absolute_difference_in_changes_between_members_as_percent_of_their_mean_size": 175.0}, "ωB97M-V on a cluster against r²SCAN+rVV10": {"on_each_member's_sign": {"agree": 3, "disagree": 0}, "on_each_pair's_order": {"agree": 2, "disagree": 0, "too_close_to_tell": 1}, "mean_difference": 0.413, "mean_absolute_difference_as_percent_of_the_mean_size": 31.6, "mean_absolute_difference_in_changes_between_members_as_percent_of_their_mean_size": 75.0}}}, {"quantity": "the adsorption energy, in eV", "methods_and_checks": ["Plane-wave PAW DFT on slabs in VASP 6.6.1, with no zero-point terms. A learned potential proposed the structures, r²SCAN+rVV10 converged them, and any other method is a single point on those. Where 17 saddles from the same search were set against experiments, mostly for small molecules on silicon and metals, r²SCAN+rVV10's energy from the gas was off by 0.38 eV on average (70% of their mean size), and too low in 16. Against seven measured activation energies of eliminations from silanes, halodisilanes and germanes in the gas, r²SCAN+rVV10 with zero-point terms was off by 0.18 eV on average (8%), and missed our mark on the changes between like reactions (0.28 eV off, or about 100% of their mean size). On those molecules ωB97M-V (7%) and CCSD(T) (5%) met our marks. The highest step of one atom's removal didn't predict the measured activation energies of eight whole etches of Si and SiO₂, and missed our mark. Three of those, all by halogens or their atoms, had a stage for which no path to a stable product was found, and the other five were off by 0.8 eV on average (about 80%). These checks, and any counts of repeated searches, are from calculations in our DFT code, another code. The quickest 26 of 28 steps that were searched afresh in both codes had the same sort of outcome, though in one a search found only a part of the path. Their r²SCAN+rVV10 barriers and other energies differed by a mean 0.018 eV (under 2%), and by at most 0.05 eV but for two reaction energies (0.13 and 0.28 eV), whose searches probably found different products. The other 2 weren't compared. RPBE has no dispersion term, so can put a state that dispersion binds, as it does a large adsorbed molecule, far too high. The methods' agreement is therefore also counted without it. A value “on a cluster” is a hybrid's on the slab, corrected to the named method on a cluster that is cut from it, and so isn't independent of that hybrid's."], "members": [{"member": "HF", "r²SCAN+rVV10": -0.94, "HSE06-D3(BJ)": -0.86, "rev-vdW-DF2": -0.86, "RPBE": -0.41, "ωB97M-V on a cluster": -0.84}, {"member": "H₂O", "r²SCAN+rVV10": -0.98, "HSE06-D3(BJ)": -0.91, "rev-vdW-DF2": -0.91, "RPBE": -0.44, "ωB97M-V on a cluster": -0.87}, {"member": "none", "r²SCAN+rVV10": -0.47, "HSE06-D3(BJ)": -0.41, "rev-vdW-DF2": -0.44, "RPBE": -0.18, "ωB97M-V on a cluster": -0.4}], "agreement": {"margin": 0.03, "all methods but RPBE and ωB97M-V on a cluster": {"on_each_member's_sign": {"agree": 3, "disagree": 0}, "on_each_pair's_order": {"agree": 3, "disagree": 0}}, "all methods": {"on_each_member's_sign": {"agree": 3, "disagree": 0}, "on_each_pair's_order": {"agree": 2, "disagree": 0, "too_close_to_tell": 1}}, "HSE06-D3(BJ) against r²SCAN+rVV10": {"on_each_member's_sign": {"agree": 3, "disagree": 0}, "on_each_pair's_order": {"agree": 3, "disagree": 0}, "mean_difference": 0.07, "mean_absolute_difference_as_percent_of_the_mean_size": 8.8, "mean_absolute_difference_in_changes_between_members_as_percent_of_their_mean_size": 3.9}, "rev-vdW-DF2 against r²SCAN+rVV10": {"on_each_member's_sign": {"agree": 3, "disagree": 0}, "on_each_pair's_order": {"agree": 3, "disagree": 0}, "mean_difference": 0.06, "mean_absolute_difference_as_percent_of_the_mean_size": 7.5, "mean_absolute_difference_in_changes_between_members_as_percent_of_their_mean_size": 9.8}, "RPBE against r²SCAN+rVV10": {"on_each_member's_sign": {"agree": 3, "disagree": 0}, "on_each_pair's_order": {"agree": 2, "disagree": 0, "too_close_to_tell": 1}, "mean_difference": 0.453, "mean_absolute_difference_as_percent_of_the_mean_size": 56.9, "mean_absolute_difference_in_changes_between_members_as_percent_of_their_mean_size": 49.0}, "ωB97M-V on a cluster against r²SCAN+rVV10": {"on_each_member's_sign": {"agree": 3, "disagree": 0}, "on_each_pair's_order": {"agree": 2, "disagree": 0, "too_close_to_tell": 1}, "mean_difference": 0.0933, "mean_absolute_difference_as_percent_of_the_mean_size": 11.7, "mean_absolute_difference_in_changes_between_members_as_percent_of_their_mean_size": 7.8}}}, {"quantity": "the reaction energy, in eV", "methods_and_checks": [{"for": ["HF", "H₂O", "none"], "about": "Plane-wave PAW DFT on slabs in VASP 6.6.1, with no zero-point terms. A learned potential proposed the structures, r²SCAN+rVV10 converged them, and any other method is a single point on those. Where 17 saddles from the same search were set against experiments, mostly for small molecules on silicon and metals, r²SCAN+rVV10's energy from the gas was off by 0.38 eV on average (70% of their mean size), and too low in 16. Against seven measured activation energies of eliminations from silanes, halodisilanes and germanes in the gas, r²SCAN+rVV10 with zero-point terms was off by 0.18 eV on average (8%), and missed our mark on the changes between like reactions (0.28 eV off, or about 100% of their mean size). On those molecules ωB97M-V (7%) and CCSD(T) (5%) met our marks. The highest step of one atom's removal didn't predict the measured activation energies of eight whole etches of Si and SiO₂, and missed our mark. Three of those, all by halogens or their atoms, had a stage for which no path to a stable product was found, and the other five were off by 0.8 eV on average (about 80%). These checks, and any counts of repeated searches, are from calculations in our DFT code, another code. The quickest 26 of 28 steps that were searched afresh in both codes had the same sort of outcome, though in one a search found only a part of the path. Their r²SCAN+rVV10 barriers and other energies differed by a mean 0.018 eV (under 2%), and by at most 0.05 eV but for two reaction energies (0.13 and 0.28 eV), whose searches probably found different products. The other 2 weren't compared. RPBE has no dispersion term, so can put a state that dispersion binds, as it does a large adsorbed molecule, far too high. The methods' agreement is therefore also counted without it. A value “on a cluster” is a hybrid's on the slab, corrected to the named method on a cluster that is cut from it, and so isn't independent of that hybrid's. A relay comes back unchanged, so it can't change this energy. Any differences here only show which forms of the surface and the product each case's search found."}, {"for": ["NH₃"], "about": "Plane-wave PAW DFT on slabs in VASP 6.6.1, with no zero-point terms. A learned potential proposed the structures, r²SCAN+rVV10 converged them, and any other method is a single point on those. Where 17 saddles from the same search were set against experiments, mostly for small molecules on silicon and metals, r²SCAN+rVV10's energy from the gas was off by 0.38 eV on average (70% of their mean size), and too low in 16. Against seven measured activation energies of eliminations from silanes, halodisilanes and germanes in the gas, r²SCAN+rVV10 with zero-point terms was off by 0.18 eV on average (8%), and missed our mark on the changes between like reactions (0.28 eV off, or about 100% of their mean size). On those molecules ωB97M-V (7%) and CCSD(T) (5%) met our marks. The highest step of one atom's removal didn't predict the measured activation energies of eight whole etches of Si and SiO₂, and missed our mark. Three of those, all by halogens or their atoms, had a stage for which no path to a stable product was found, and the other five were off by 0.8 eV on average (about 80%). These checks, and any counts of repeated searches, are from calculations in our DFT code, another code. The quickest 26 of 28 steps that were searched afresh in both codes had the same sort of outcome, though in one a search found only a part of the path. Their r²SCAN+rVV10 barriers and other energies differed by a mean 0.018 eV (under 2%), and by at most 0.05 eV but for two reaction energies (0.13 and 0.28 eV), whose searches probably found different products. The other 2 weren't compared. RPBE has no dispersion term, so can put a state that dispersion binds, as it does a large adsorbed molecule, far too high. The methods' agreement is therefore also counted without it. A relay comes back unchanged, so it can't change this energy. Any differences here only show which forms of the surface and the product each case's search found."}], "members": [{"member": "HF", "r²SCAN+rVV10": 0.24, "HSE06-D3(BJ)": 0.45, "rev-vdW-DF2": 0.35, "RPBE": 0.75, "ωB97M-V on a cluster": 0.33}, {"member": "H₂O", "r²SCAN+rVV10": 0.24, "HSE06-D3(BJ)": 0.45, "rev-vdW-DF2": 0.35, "RPBE": 0.75, "ωB97M-V on a cluster": 0.33}, {"member": "NH₃", "r²SCAN+rVV10": 0.24, "HSE06-D3(BJ)": 0.46, "rev-vdW-DF2": 0.34, "RPBE": 0.73}, {"member": "none", "r²SCAN+rVV10": 0.24, "HSE06-D3(BJ)": 0.46, "rev-vdW-DF2": 0.34, "RPBE": 0.73, "ωB97M-V on a cluster": 0.34}], "agreement": {"margin": 0.03, "all methods but RPBE and ωB97M-V on a cluster": {"on_each_member's_sign": {"agree": 4, "disagree": 0}, "on_each_pair's_order": {"agree": 0, "disagree": 0, "too_close_to_tell": 6}}, "all methods": {"on_each_member's_sign": {"agree": 4, "disagree": 0}, "on_each_pair's_order": {"agree": 0, "disagree": 0, "too_close_to_tell": 6}}, "HSE06-D3(BJ) against r²SCAN+rVV10": {"on_each_member's_sign": {"agree": 4, "disagree": 0}, "on_each_pair's_order": {"agree": 0, "disagree": 0, "too_close_to_tell": 6}, "mean_difference": 0.215, "mean_absolute_difference_as_percent_of_the_mean_size": 89.6, "mean_absolute_difference_in_changes_between_members_as_percent_of_their_mean_size": null}, "rev-vdW-DF2 against r²SCAN+rVV10": {"on_each_member's_sign": {"agree": 4, "disagree": 0}, "on_each_pair's_order": {"agree": 0, "disagree": 0, "too_close_to_tell": 6}, "mean_difference": 0.105, "mean_absolute_difference_as_percent_of_the_mean_size": 43.8, "mean_absolute_difference_in_changes_between_members_as_percent_of_their_mean_size": null}, "RPBE against r²SCAN+rVV10": {"on_each_member's_sign": {"agree": 4, "disagree": 0}, "on_each_pair's_order": {"agree": 0, "disagree": 0, "too_close_to_tell": 6}, "mean_difference": 0.5, "mean_absolute_difference_as_percent_of_the_mean_size": 208.3, "mean_absolute_difference_in_changes_between_members_as_percent_of_their_mean_size": null}, "ωB97M-V on a cluster against r²SCAN+rVV10": {"on_each_member's_sign": {"agree": 3, "disagree": 0}, "on_each_pair's_order": {"agree": 0, "disagree": 0, "too_close_to_tell": 3}, "mean_difference": 0.0933, "mean_absolute_difference_as_percent_of_the_mean_size": 38.9, "mean_absolute_difference_in_changes_between_members_as_percent_of_their_mean_size": null}}}]}